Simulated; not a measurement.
{"formula": "Ag3Sn", "space_group": "Pmmn", "property": "dilute substitutional solute", "of": {"solute": "Mn"}, "method": {"name": "r²SCAN supercell, relaxed in a fixed cell and corrected for its strain", "program": "dft", "known_error": "In pure non-magnetic metals, plain r²SCAN missed 22 measured heats of solution by 0.13 eV on average and up to 0.5, 32 changes of volume by 0.6 Å³ and up to 3.8, with transition metals' the worst, and 18 bindings with a vacancy by 0.07 eV and up to 0.2, and all three heats at saturation were 0.3 to 0.7 eV too high; no compound was checked."}, "notes": ["One atom of Mn took the place of one of Ag or Sn in a supercell of 48 atoms that repeats every 9.3 Å, and the atoms were relaxed in the fixed cell. Each of three unlike sites was calculated.", "No site between the atoms was calculated. Each relaxation kept its starting symmetry, so a lower form with less would have been missed. Zero-point motion and the entropy of vibrations are left out.", "An element's sites are numbered in the order in which the structure lists them.", "The values leave out spin–orbit coupling.", "The remaining notes are on the crystal's structure and ground state.", "r²SCAN puts grey tin, the reference for Sn, about 0.1 eV per atom too far below white tin, the metal (against the real difference in Mehl et al., arXiv:2010.07168). So a metal's formation energy can be about 0.1 eV too high for each Sn atom, as our fit to measured intermetallics also finds, with a wide scatter. That changes its energy above the hull only where elemental Sn is a competing phase."], "values": {"replaces": "Ag", "site": ["Ag", "2a", 0.25, 0.25, 0.1731], "heat_of_solution_from_its_element_eV": 0.08, "chemical_potential_of_the_replaced_atom_for_that_heat_from_its_element_eV": 0.0, "heat_of_solution_at_saturation_eV": 0.19, "change_of_volume_Å3_per_solute_atom": -1.3, "solute_moment_μB": 4.2}, "structure": {"origin_choice": 2, "cell": {"a": 4.801, "b": 6.005, "c": 5.219}, "sites": [["Ag", "2a", 0.25, 0.25, 0.1731], ["Ag", "4e", 0.25, 0.0004, 0.6623], ["Sn", "2b", 0.25, 0.75, 0.1679]], "relaxed_in": "r²SCAN", "starting_structure": "a measured one from the Crystallography Open Database"}, "ground_state": {"method": "r²SCAN", "program": "dft", "energy_above_hull_meV_per_atom": 19, "magnetic_order": "none"}, "notes_on_the_results": {"notes": ["Its heat of solution on Ag1 is 0.08 eV, counted from antiferromagnetic δ-Mn (space group Im-3m, lower in r²SCAN than its usual form). That is for the growth of the host that favours the solute most, with a chemical potential, counted from the element at 0 K, of 0.00 eV for Ag, in equilibrium with elemental Sn. It would be 0.09 eV on Ag2 and 0.28 eV on Sn, in the growth that favours each. At saturation the heat on Ag1 is 0.19 eV, with chemical potentials, counted from the elements at 0 K, of −0.10 eV for Mn and 0.00 eV for Ag, in equilibrium with elemental Ag and solid Mn₃Sn₂ from the Materials Project. The higher that is, the less dissolves.", "Relaxing moves the nearest atoms: 8 Ag by 0.01 Å inwards on average; 4 Sn by 0.02 Å inwards on average. By the cell's stress and the host's bulk modulus, each atom of Mn would shrink the crystal by 1.3 Å³, or 7% of a mean atom's volume. The Mn has a moment of 4.25 μB. A real solute's may fluctuate or be screened, which this calculation can't show, and its size and heat depend on it."]}, "run_times": {"this_property": ["Choice of a supercell: 3 s on 16 vCPUs (Intel Xeon).", "r²SCAN single point, 10 runs: from 12 s (8 atoms, 1,134 k-points) to 12 min (48 atoms, 189 k-points, spin-polarised) on 16 vCPUs (AMD EPYC), summing to 34 min.", "r²SCAN relaxation in a fixed cell, 9 runs (48 atoms, 18 k-points): from 36 s (3 steps) to 3.0 min (spin-polarised, 5 steps) on 16 vCPUs (AMD EPYC), summing to 13 min.", "Together these used 13 vCPU-hours.", "Its runs, timed or not, include those on the perfect crystal, but not any shared ones behind its elements' energies and its competing phases."]}}